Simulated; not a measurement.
{"formula": "TlAgTe2", "space_group": "I-4m2", "property": "relaxed structure and ground state", "method": {"name": "AM05", "program": "VASP 6.6.1", "in_general": "The crystal is relaxed with density functional theory in VASP, a plane-wave PAW code, using AM05, a GGA functional, with spin. DFT starts from a learned potential's guess (PET-MAD or PET-OMat) where that lies near the starting structure, and from the starting structure too where the guess goes far. A few collinear magnetic orders are tried wherever a moment survives, and the relaxation keeps the starting symmetry unless such an order lowers it. All this is at 0 K, for perfectly ordered crystals, without zero-point energy, spin–orbit coupling, a Hubbard U or long-range dispersion forces. VASP gives the energies, forces and stresses, and our own optimiser moves the atoms and the cell, with the stress corrected for the finite cutoff."}, "caution": "Some of these results are doubtful; see the notes after them.", "values": {"volume_Å3_per_atom": 28.3, "density_g_per_cm3": 8.32, "formation_energy_eV_per_atom": -0.008, "band_gap_eV": 0.0, "magnetic_order": "none"}, "structure": {"cell": {"a": 3.473, "c": 18.772}, "sites": [["Tl", "2a", 0, 0, 0], ["Ag", "2c", 0, 0.5, 0.25], ["Te", "4e", 0, 0, 0.3653]], "relaxed_in": "AM05", "starting_structure": "a calculated one from the Materials Project", "before_relaxation": {"space_group": "I-4m2", "cell": {"a": 3.569, "c": 19.01}, "sites": [["Tl", "2a", 0, 0, 0], ["Ag", "2c", 0, 0.5, 0.25], ["Te", "4e", 0, 0, 0.3653]]}}, "notes_on_the_results": {"notes": ["Relaxed TlAgTe₂: space group I-4m2, 4 atoms in the primitive cell, 28.30 Å³ per atom, 8.32 g/cm³", "Neighbours: Tl has 4 Tl at 3.47 Å and 8 Te at 3.52 Å. Ag has 4 Te at 2.77 Å and 4 Ag at 3.47 Å. Te has 2 Ag at 2.77 Å (77° apart) and 4 Tl at 3.52 Å.", "Formation energy: −0.008 eV per atom, from hcp Tl (space group P6_3/mmc), fcc Ag (space group Fm-3m) and trigonal Te (space group P3_121).", "Magnetism: no moments. No lower state came from starting with parallel spins.", "Band gap (AM05): none, so it is a metal. The density of states at the Fermi level, averaged over about 0.1 eV, is 0.38 per eV per atom."], "on_the_method": {"caveats": ["This structure dates from 1964 and is doubtful: its published cell changes greatly when it is relaxed."]}}, "run_times": {"this_calculation": ["The learned potential PET-MAD, first guess at the structure, which DFT may not use (4 atoms): 10 s on 4 vCPUs (AMD EPYC).", "VASP, AM05 single point, 3 runs (4 atoms, light settings): from 13 s (49 k-points, spin-polarised) to 25 s (243 k-points, spin-polarised) on 16 vCPUs, summing to 56 s.", "The learned potential PET-OMat, finite-difference Hessian to precondition DFT's relaxation, 2 runs (4 atoms): 6 to 7 s each on 4 vCPUs (AMD EPYC).", "VASP, AM05 relaxation, 2 runs (4 atoms): 1.8 min (243 k-points, 6 steps) and 2.0 min (1,125 k-points, 4 steps) on 16 vCPUs (Intel Xeon).", "VASP, AM05 single point with band energies (4 atoms, 512 k-points, bands at 127 k-points): 43 s on 16 vCPUs (Intel Xeon).", "Together these used 89 vCPU-minutes."]}}